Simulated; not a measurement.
{"material": "amorphous As₂₇Ge₂₂Te₅₁", "nominal_atomic_percent": {"As": 27.0, "Ge": 22.0, "Te": 51.0}, "how_its_cells_were_made": "A learned potential (a NEP) cooled 6 melts of about 99 atoms (starting temperature 1200 K) at 0.7 K/ps, under 0.3 GPa, and another, PET-MAD, annealed them. VASP, in r²SCAN+rVV10 without spin, then relaxed each glass's atoms and volume at 0 K. The melts were cooled under a load, which was chosen to bring six trial glasses near their measured densities. So fast a quench leaves more disorder than a real glass has, and the composition may really crystallise or unmix.", "cell": "Number 1 of 6. One cell's values scatter about the glass's.", "atoms_in_the_cell": {"As": 26, "Ge": 21, "Te": 49}, "structure": {"method": "A learned potential's quench, last relaxed in r²SCAN+rVV10 by our DFT code.", "cubic_cell_side_angstrom": 14.487, "positions_angstrom": {"As": [[9.94, 2.41, 5.63], [7.35, 6.44, 6.98], [11.9, 13.36, 10.44], [11.44, 0.48, 5.92], [10.57, 6.93, 8.92], [14.48, 12.83, 1.37], [13.41, 5.63, 11.7], [6.22, 11.03, 0.32], [3.38, 5.15, 11.0], [11.42, 9.05, 9.86], [1.16, 0.43, 10.38], [11.78, 9.92, 5.02], [3.56, 5.59, 7.44], [2.6, 6.32, 4.23], [13.23, 10.61, 12.79], [14.05, 2.31, 9.98], [6.34, 9.39, 4.45], [6.84, 7.81, 2.64], [4.51, 9.27, 0.96], [8.87, 6.74, 3.54], [5.47, 7.56, 5.92], [8.15, 7.39, 13.71], [5.2, 5.56, 9.34], [9.17, 10.07, 10.05], [4.25, 10.27, 3.32], [9.74, 14.2, 7.48]], "Ge": [[10.89, 13.61, 3.81], [11.22, 14.36, 14.36], [2.65, 7.9, 7.57], [2.51, 13.86, 4.39], [9.56, 11.73, 7.39], [11.85, 1.36, 10.72], [14.38, 6.15, 9.41], [10.57, 2.72, 1.99], [4.27, 1.72, 1.29], [5.19, 8.53, 10.6], [5.76, 4.26, 13.33], [11.4, 6.83, 1.28], [1.57, 2.89, 3.84], [11.01, 10.04, 13.61], [0.16, 10.57, 0.36], [7.9, 9.28, 0.95], [4.12, 13.16, 8.34], [7.99, 2.57, 10.23], [7.5, 1.17, 13.59], [0.36, 6.73, 0.8], [12.68, 13.02, 12.78]], "Te": [[8.61, 1.53, 3.5], [3.94, 3.23, 4.95], [4.66, 6.62, 13.0], [11.58, 3.92, 4.2], [9.03, 5.42, 1.26], [6.78, 12.29, 8.25], [7.55, 4.89, 4.87], [2.85, 0.98, 8.42], [13.11, 4.79, 0.81], [6.16, 3.24, 8.44], [10.73, 7.48, 13.08], [10.27, 10.21, 1.61], [7.48, 13.96, 6.09], [9.26, 11.5, 12.31], [10.4, 2.96, 9.22], [4.82, 9.35, 7.79], [5.47, 11.11, 11.39], [9.37, 8.09, 6.83], [2.57, 10.14, 13.83], [12.43, 0.72, 2.07], [4.74, 0.82, 3.84], [14.14, 13.21, 9.08], [0.23, 3.43, 12.2], [4.07, 2.79, 12.04], [7.55, 0.18, 11.05], [12.63, 6.13, 7.49], [3.29, 12.01, 6.02], [1.55, 8.53, 5.27], [2.82, 6.42, 1.64], [8.07, 4.41, 12.09], [0.33, 5.05, 4.55], [7.84, 7.93, 10.78], [0.66, 7.36, 12.76], [5.01, 0.01, 13.99], [6.03, 3.65, 1.38], [1.77, 2.45, 1.26], [0.52, 13.97, 13.47], [13.15, 12.01, 4.35], [8.76, 13.64, 0.46], [0.48, 0.86, 5.03], [12.1, 10.56, 7.68], [2.5, 12.76, 2.01], [9.38, 10.99, 4.82], [3.01, 11.76, 10.3], [13.9, 8.8, 2.13], [1.03, 8.51, 9.5], [10.98, 2.12, 13.06], [6.11, 12.13, 2.74], [1.59, 4.3, 8.57]]}}, "density": {"method": "The volume that VASP's r²SCAN+rVV10 gave after the learned potential's quench.", "known_error": "It was about 4% under the measured density in 32 chalcogenide glasses and films.", "g_per_cm3": 5.31}, "thermal_conductivity": {"method": "Calculated by the harmonic theory of Allen and Feldman, in r²SCAN+rVV10 without spin, by our plane-wave PAW DFT code. That relaxed the cell's atoms again at its volume, to 0.003 eV/Å, and found its force constants by perturbation theory, at 300 eV and Γ. They were interpolated to 4×4×4 wavevectors, with the long-ranged forces of the Born charges. A mode's diffusivity sums its couplings to the others by the heat flux, and we gave that sum's delta function a Gaussian's standard deviation of 0.33 meV, which is four spacings of the lower half of the modes. The modes have Bose–Einstein statistics, and the structure is frozen at every temperature. Anharmonicity, the long free paths of sound waves, any electrons' heat and a film's interfaces are left out.", "known_error": "It usually reads low, and it failed its check on changes. For about 35 chalcogenide glasses and films at room temperature, it gave a median of about 0.75 of the measured value, and 0.6 to 1.15 for eight in ten. Most bulk selenides read about 0.7, as did Ge₂Sb₂Te₅, the best-measured film, while one laboratory's films and two Te-rich glasses mostly read high. It followed the changes among bulk Ge–Ga–Se glasses, but among like tellurides it did worse than assuming none. Other temperatures are unchecked, and many such glasses soften or crystallise below 600 K.", "at_300_k_w_per_m_k": 0.139, "along_x_y_and_z_at_300_k_w_per_m_k": [0.142, 0.13, 0.145], "by_temperature_w_per_m_k": {"100 K": 0.129, "150 K": 0.135, "200 K": 0.137, "250 K": 0.138, "300 K": 0.139, "400 K": 0.14, "500 K": 0.14, "600 K": 0.14}}, "dielectric_response": {"method": "Perturbation theory in r²SCAN+rVV10 by our DFT code, on one shifted k-point, with the ions' part from the harmonic modes at Γ. One soft mode can dominate that part in a cell.", "known_error": "These weren't checked against measurements, and defect levels in a quenched cell's gap can inflate them. In 99 chalcogenide cells the electronic constant was a median 6% above that of a method in VASP, and the static one 9%. In this cell, the program warned that the k-points may be too few for this response.", "electronic_dielectric_constant": 16.4, "static_dielectric_constant": 25.5, "mean_born_charges_e": {"As": 0.43, "Ge": 2.0, "Te": -1.08}}, "run_times": ["r²SCAN+rVV10 relaxation, perturbation theory with a field and Allen–Feldman sums in our DFT code (96 atoms): 1,163 s on 16 vCPUs (AMD EPYC)."]}